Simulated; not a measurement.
{"formula": "ScNiIr2", "space_group": "P4/mmm", "property": "Bader charges", "method": {"name": "r²SCAN, with Bader's analysis of the density", "program": "our DFT code", "known_error": "In our tests on over 100 crystals, our DFT code's and VASP's mean charges of an element differed by 0.01 e in the median, and by about 0.3 e at most, in perchlorates, where our DFT code's match a calculation with all the electrons."}, "notes": ["A Bader charge is not an oxidation state: in a salt it's usually smaller, and in an alloy it also counts how the atoms share the space.", "Our own script averages the atoms' charges, and gives any maximum of the density on a bond between two like atoms of a non-metal or metalloid to those atoms.", "Electrons between the atoms, as in an electride, count as an atom's unless the density has a maximum there.", "The values leave out spin–orbit coupling."], "values": {"mean_charges_e": {"Sc": 1.61, "Ni": -0.02, "Ir": -0.79}, "mean_basin_volumes_Å3": {"Sc": 8.8, "Ni": 11.6, "Ir": 18.2}}, "structure": {"cell": {"a": 3.883, "c": 3.77}, "sites": [["Sc", "1a", 0, 0, 0], ["Ni", "1c", 0.5, 0.5, 0], ["Ir", "2e", 0, 0.5, 0.5]], "relaxed_in": "r²SCAN", "starting_structure": "a calculated one from the Alexandria database"}, "ground_state": {"method": "r²SCAN", "program": "our DFT code", "energy_above_hull_meV_per_atom": 72, "magnetic_order": "none"}, "run_times": {"this_property": ["Our DFT code, r²SCAN single point with Bader charges (4 atoms, 3,456 k-points): 24 s on 4 vCPUs (Intel Xeon)."]}}